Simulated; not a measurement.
{"material": "amorphous SiO₂/largely crystalline HfO₂ with an oxide layer of 75% Th and 25% Sr", "family": "dipole layers between amorphous silica and largely crystalline hafnia", "design": {"dopant": "Sr", "codopant": "Th", "share": 75}, "added_cations_1e14_per_cm2": {"Sr": 1.81, "Th": 5.44}, "method": "Learned potentials made this structure. NEP89 quenched the two films, and PET-MAD relaxed them, and then, with every mass set to 25 u, melted the middle of the stack at 5000 K, held it at 3200 K for 4.5 ps, cooled it to 1400 K in 9 ps and then to 100 K, and relaxed it. r²SCAN at 500 eV (PAW, Γ point, dipole correction) then relaxed it for up to 12 steps, towards 0.12 eV/Å. Atoms tagged 0 stayed where the potentials put them, and those tagged 2 moved as one body. The undoped stacks' and crystalline oxides' values were calculated beforehand in the DFT code, with the same PAW files. A threshold shift is the vacuum step of a blank, which is the same stack with a layer of HfO₂, less this stack's.", "check_against_measurements": "This method missed its check: for six elements, differences between mean shifts were 0.32 V off, where 0.25 was allowed and predicting no change gives 0.44. That supports a large change's direction, and not its size. The other quantities are unchecked. Measured with Sr alone, in other stacks: the most negative of five caps of unknown dose (Kirsch et al., Applied Physics Letters, 2008), whose shifts were 0.25 to 0.6 V in size (Sivasubramani et al., VLSI Symposium 2007). No measured shift was compared for Th.", "limits": "There is no silicon channel, gate metal or fixed charge, and the layer was put at the interface by hand. The potentials have no explicit long-range electrostatics. PET-MAD's energies favour large dipoles more than r²SCAN's do, so it probably exaggerates differences between layers. The slab's free faces can set its gap. The melt's height is fixed by an assumed volume for each oxide, which the added thickness mostly repeats.", "note": "This is one small glass. Its step scatters from glass to glass by 0.6 to 1.2 V, depending on the layer, so only the mean of many is a prediction. A state's shares are as the DFT code divides it among the atoms, and another division would give other shares.", "zero_of_the_shifts": "The blank only adds HfO₂ to HfO₂, which should shift nothing, yet its vacuum step lies 0.26 ± 0.05 V from that of the stack with no layer, for an unknown cause. So the zero of these shifts is unsure by about that much, and those from the blank were mostly more negative than the measured ones.", "threshold_shift_of_all_cells_V": {"mean": -0.555, "standard_error": 0.072, "cells": 128, "mean_from_the_stack_with_no_layer": -0.291}, "r2SCAN": {"vacuum_step_hafnia_less_silica_eV": -1.082, "slab_gap_eV": 4.31, "highest_filled_state_shares": {"Si": 0.0, "O": 0.95, "Hf": 0.05, "Th": 0.0, "Sr": 0.0}, "lowest_empty_state_shares": {"Si": 0.0, "O": 0.47, "Hf": 0.45, "Th": 0.07, "Sr": 0.0}, "threshold_shift_V": -1.06, "largest_force_left_eV_per_angstrom": 0.089, "dopants": {"Sr": {"effective_coordination_number": 4.6, "oxygen_bond_angstrom": 2.493, "share_of_its_oxygens_on_Si": 0.3, "share_of_its_oxygens_on_Hf": 0.8}, "Th": {"effective_coordination_number": 5.51, "oxygen_bond_angstrom": 2.334, "share_of_its_oxygens_on_Si": 0.48, "share_of_its_oxygens_on_Hf": 0.55}}, "Si_O_Si_bridges": 41, "oxygens_on_one_Si": 14, "O_O_bonds": 0}, "structure_from_the_learned_potentials": {"cell_angstrom": [10.5, 10.5, 30.0], "elements": "Si Si O O O Si O Si Si O O Si O O Si O O O O O O Si O O Si Si Si Si O O O Si O O O O Si O Si O O O O O Si O O O Si O O Si O Si O O Si O O O Si O Si O O O O O Si O Si O Hf O Hf O O O O O O O O O Hf Hf Hf Hf O O O O O O O Hf Hf Hf O O O O O Hf Hf O O O O Hf O Hf O O O Hf O Hf Hf O Hf O O Hf O O O O Hf Hf Hf O Hf O O O O O Hf O Hf O O O O O O O Th Th Sr O O O Th O Sr O O Th O Th Th O O O", "tags": "1101001110111000010010110100001001100010000000110111110001011111001110111111111111212121212221121122212222212222121221221212122121211121211112221111111111111111111111", "positions_angstrom": [[7.3, 6.004, 12.85], [5.744, 7.549, 9.662], [6.332, 1.3, 5.33], [2.902, 6.996, 12.452], [5.314, 8.679, 8.538], [4.929, 1.329, 6.184], [3.759, 2.057, 11.633], [7.447, 3.896, 10.585], [9.592, 0.029, 14.309], [9.841, 3.925, 7.058], [5.913, 3.34, 10.646], [9.774, 7.987, 12.473], [1.65, 4.699, 12.648], [1.359, 10.039, 5.577], [8.41, 9.022, 7.525], [3.289, 8.158, 5.758], [5.456, 6.79, 6.554], [8.308, 2.82, 11.459], [3.045, 9.826, 7.77], [9.927, 9.384, 7.096], [4.505, 6.556, 10.12], [8.284, 3.799, 7.519], [2.068, 0.937, 9.918], [2.984, 10.078, 12.16], [10.483, 0.13, 6.222], [4.492, 7.88, 15.952], [7.74, 1.018, 6.105], [6.879, 6.454, 7.248], [4.402, 2.863, 6.264], [0.426, 1.409, 7.092], [0.759, 2.111, 11.755], [3.821, 6.833, 6.537], [3.861, 0.31, 5.494], [4.931, 3.867, 13.073], [8.88, 1.113, 13.305], [8.003, 7.577, 6.92], [0.567, 2.962, 7.484], [3.082, 6.84, 8.015], [0.67, 1.735, 10.198], [7.867, 2.301, 7.091], [8.279, 9.181, 9.117], [9.19, 0.723, 5.351], [6.716, 6.516, 8.868], [3.444, 5.372, 5.91], [4.472, 10.071, 8.543], [1.948, 3.514, 6.909], [7.782, 0.182, 11.145], [4.42, 10.476, 10.1], [2.856, 9.693, 6.14], [3.917, 8.583, 17.309], [6.256, 1.616, 12.611], [3.392, 5.808, 9.208], [6.114, 8.239, 11.051], [7.805, 1.439, 12.146], [8.104, 3.951, 9.111], [0.556, 2.949, 9.102], [3.469, 4.04, 6.86], [6.086, 10.443, 17.227], [7.447, 10.14, 6.887], [3.464, 6.814, 15.271], [5.204, 2.731, 12.002], [0.438, 0.74, 14.869], [1.8, 6.018, 11.773], [8.414, 7.224, 12.984], [3.98, 4.497, 8.365], [5.157, 0.792, 7.718], [2.101, 5.682, 10.202], [5.873, 6.629, 13.31], [3.231, 0.639, 10.986], [7.414, 4.981, 6.823], [8.971, 9.999, 10.299], [9.978, 0.664, 9.854], [7.814, 6.695, 20.503], [9.3, 7.983, 21.041], [7.671, 1.566, 20.567], [4.675, 9.103, 14.877], [1.906, 10.159, 17.142], [6.086, 5.619, 19.94], [6.902, 2.749, 15.956], [9.459, 10.46, 17.788], [5.988, 7.873, 21.03], [9.424, 2.674, 21.02], [2.426, 9.515, 24.661], [7.875, 8.075, 18.855], [2.424, 2.831, 23.135], [0.521, 1.471, 20.53], [5.923, 8.08, 23.141], [0.533, 1.201, 17.054], [4.174, 6.677, 22.655], [5.9, 2.709, 20.958], [9.425, 9.511, 24.666], [7.673, 9.199, 22.848], [2.423, 1.455, 24.608], [4.334, 4.446, 17.101], [4.141, 2.179, 18.517], [4.176, 0.166, 24.233], [2.267, 8.917, 18.718], [2.743, 3.68, 18.054], [2.424, 6.705, 24.611], [0.674, 9.198, 22.845], [0.677, 6.678, 22.654], [8.408, 10.194, 15.362], [0.674, 3.948, 22.843], [5.924, 2.832, 23.135], [7.675, 0.164, 24.234], [2.422, 4.264, 24.662], [7.672, 6.679, 22.655], [9.411, 2.24, 16.418], [4.173, 1.428, 22.651], [7.674, 5.415, 24.234], [0.676, 1.427, 22.65], [9.424, 2.831, 23.135], [9.047, 5.536, 19.517], [5.925, 4.26, 24.664], [9.181, 0.217, 20.541], [4.174, 5.415, 24.236], [7.675, 1.427, 22.651], [7.764, 1.041, 16.889], [0.675, 5.414, 24.233], [9.424, 6.702, 24.608], [9.62, 9.146, 19.407], [4.174, 3.949, 22.847], [0.512, 7.758, 18.6], [9.424, 8.081, 23.139], [1.02, 10.04, 19.846], [4.177, 9.201, 22.844], [9.424, 1.451, 24.604], [7.641, 1.979, 18.642], [2.425, 8.081, 23.138], [4.286, 1.464, 20.399], [0.675, 0.166, 24.231], [3.212, 4.652, 19.771], [4.294, 6.012, 20.621], [2.19, 2.266, 16.499], [5.924, 9.509, 24.669], [3.694, 10.209, 19.487], [9.425, 4.262, 24.662], [2.431, 2.158, 20.987], [8.646, 3.839, 15.453], [6.097, 0.226, 20.334], [10.148, 5.985, 17.89], [5.925, 1.449, 24.603], [7.675, 3.949, 22.845], [5.921, 6.7, 24.61], [10.02, 9.057, 13.681], [7.593, 4.979, 14.092], [0.005, 4.021, 14.67], [8.497, 5.106, 16.908], [1.826, 2.514, 13.711], [4.503, 8.47, 12.597], [8.032, 7.765, 15.609], [0.408, 6.848, 12.27], [2.851, 4.258, 14.858], [0.9, 2.3, 18.731], [3.927, 0.638, 16.38], [1.268, 5.009, 17.346], [6.442, 3.982, 18.298], [9.712, 8.843, 11.138], [10.238, 6.881, 16.036], [5.643, 8.969, 19.088], [7.49, 5.315, 11.396], [4.99, 4.881, 15.03], [1.338, 5.85, 14.867], [3.491, 7.563, 19.75], [5.823, 7.019, 16.269], [3.618, 1.373, 14.443]]}, "structure_after_r2SCAN": {"cell_angstrom": [10.5, 10.5, 30.0], "elements": "Si Si O O O Si O Si Si O O Si O O Si O O O O O O Si O O Si Si Si Si O O O Si O O O O Si O Si O O O O O Si O O O Si O O Si O Si O O Si O O O Si O Si O O O O O Si O Si O Hf O Hf O O O O O O O O O Hf Hf Hf Hf O O O O O O O Hf Hf Hf O O O O O Hf Hf O O O O Hf O Hf O O O Hf O Hf Hf O Hf O O Hf O O O O Hf Hf Hf O Hf O O O O O Hf O Hf O O O O O O O Th Th Sr O O O Th O Sr O O Th O Th Th O O O", "tags": "1101001110111000010010110100001001100010000000110111110001011111001110111111111111212121212221121122212222212222121221221212122121211121211112221111111111111111111111", "positions_angstrom": [[7.413, 5.95, 12.865], [5.755, 7.558, 9.661], [6.332, 1.3, 5.33], [2.925, 6.896, 12.504], [5.314, 8.679, 8.538], [4.929, 1.329, 6.184], [3.844, 1.992, 11.678], [7.51, 3.833, 10.598], [9.73, 0.006, 14.307], [9.841, 3.925, 7.058], [5.984, 3.259, 10.646], [9.856, 7.936, 12.428], [1.744, 4.587, 12.611], [1.359, 10.039, 5.577], [8.41, 9.022, 7.525], [3.289, 8.158, 5.758], [5.456, 6.79, 6.554], [8.402, 2.738, 11.416], [3.045, 9.826, 7.77], [9.927, 9.384, 7.096], [4.504, 6.576, 10.126], [8.284, 3.799, 7.519], [2.156, 0.966, 9.897], [3.031, 10.019, 12.147], [10.483, 0.13, 6.222], [4.674, 7.824, 15.969], [7.74, 1.018, 6.105], [6.879, 6.454, 7.248], [4.402, 2.863, 6.264], [0.426, 1.409, 7.092], [0.836, 2.041, 11.764], [3.821, 6.833, 6.537], [3.861, 0.31, 5.494], [5.066, 3.809, 13.065], [8.99, 1.175, 13.406], [8.003, 7.577, 6.92], [0.567, 2.962, 7.484], [3.082, 6.84, 8.015], [0.729, 1.716, 10.196], [7.867, 2.301, 7.091], [8.279, 9.181, 9.117], [9.19, 0.723, 5.351], [6.716, 6.516, 8.868], [3.444, 5.372, 5.91], [4.472, 10.071, 8.543], [1.948, 3.514, 6.909], [7.981, 0.052, 11.293], [4.472, 10.47, 10.096], [2.856, 9.693, 6.14], [4.123, 8.518, 17.336], [6.375, 1.549, 12.612], [3.404, 5.811, 9.206], [6.141, 8.23, 11.054], [7.94, 1.389, 12.188], [8.104, 3.951, 9.111], [0.556, 2.949, 9.102], [3.469, 4.04, 6.86], [6.292, 10.363, 17.276], [7.447, 10.14, 6.887], [3.623, 6.792, 15.273], [5.306, 2.651, 12.014], [0.604, 0.657, 14.875], [1.836, 5.931, 11.782], [8.487, 7.209, 12.97], [3.98, 4.497, 8.365], [5.157, 0.792, 7.718], [2.116, 5.67, 10.197], [5.969, 6.558, 13.298], [3.28, 0.602, 10.993], [7.414, 4.981, 6.823], [9.081, 9.917, 10.298], [10.071, 0.597, 9.842], [8.027, 6.627, 20.531], [9.519, 7.901, 21.068], [7.894, 1.507, 20.595], [4.87, 9.044, 14.889], [2.12, 10.101, 17.177], [6.28, 5.614, 19.88], [7.086, 2.661, 15.973], [9.65, 10.39, 17.81], [6.202, 7.786, 21.076], [9.653, 2.596, 21.059], [2.654, 9.409, 24.697], [8.071, 8.013, 18.885], [2.652, 2.725, 23.172], [0.744, 1.392, 20.565], [6.152, 7.974, 23.177], [0.723, 1.126, 17.072], [4.402, 6.571, 22.691], [6.121, 2.646, 20.995], [9.654, 9.406, 24.702], [7.902, 9.093, 22.884], [2.652, 1.349, 24.644], [4.502, 4.302, 17.086], [4.329, 2.097, 18.547], [4.404, 0.06, 24.269], [2.467, 8.846, 18.75], [2.909, 3.601, 18.092], [2.653, 6.6, 24.647], [0.903, 9.093, 22.881], [0.906, 6.572, 22.69], [8.579, 10.122, 15.379], [0.902, 3.843, 22.879], [6.153, 2.726, 23.172], [7.904, 0.059, 24.27], [2.65, 4.158, 24.698], [7.901, 6.573, 22.691], [9.611, 2.176, 16.442], [4.402, 1.322, 22.688], [7.903, 5.309, 24.27], [0.905, 1.321, 22.686], [9.653, 2.725, 23.171], [9.228, 5.464, 19.529], [6.154, 4.154, 24.701], [9.396, 0.151, 20.556], [4.402, 5.309, 24.272], [7.904, 1.321, 22.687], [7.962, 0.982, 16.924], [0.904, 5.309, 24.269], [9.653, 6.596, 24.644], [9.833, 9.075, 19.436], [4.403, 3.843, 22.883], [0.715, 7.694, 18.622], [9.653, 7.975, 23.176], [1.228, 9.961, 19.888], [4.406, 9.096, 22.88], [9.653, 1.345, 24.64], [7.844, 1.927, 18.672], [2.654, 7.976, 23.174], [4.509, 1.392, 20.423], [0.904, 0.06, 24.268], [3.446, 4.589, 19.784], [4.515, 5.952, 20.64], [2.365, 2.209, 16.52], [6.152, 9.403, 24.706], [3.912, 10.136, 19.517], [9.654, 4.156, 24.699], [2.658, 2.085, 21.026], [8.821, 3.754, 15.447], [6.317, 0.162, 20.36], [10.34, 5.918, 17.908], [6.154, 1.343, 24.639], [7.904, 3.843, 22.882], [6.15, 6.594, 24.646], [10.12, 9.074, 13.567], [7.734, 4.938, 14.111], [0.182, 3.978, 14.709], [8.694, 5.01, 16.904], [1.967, 2.471, 13.726], [4.55, 8.363, 12.636], [8.197, 7.723, 15.675], [0.452, 6.745, 12.306], [2.984, 4.236, 14.839], [1.11, 2.212, 18.763], [4.133, 0.623, 16.423], [1.464, 4.959, 17.39], [6.639, 3.932, 18.291], [9.844, 8.686, 11.023], [10.41, 6.847, 16.073], [5.851, 8.899, 19.124], [7.579, 5.244, 11.418], [5.129, 4.806, 15.027], [1.485, 5.825, 14.863], [3.696, 7.495, 19.784], [5.991, 6.939, 16.277], [3.815, 1.372, 14.488]]}, "run_times": ["melt and quench of 2 cells with the learned potential PET-MAD, 64 runs (166 atoms): 2,112 to 5,669 s each on 4 vCPUs (AMD EPYC, Intel Xeon).", "r²SCAN relaxation, 128 runs (166 atoms): 172 to 1,540 s each on 16 vCPUs (AMD EPYC, Intel Xeon).", "HSE06 single point, 4 runs (166 atoms): 456 to 964 s each on 16 vCPUs (AMD EPYC, Intel Xeon)."]}